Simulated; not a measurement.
{"formula": "Y3Ag3TiSe8", "space_group": "R-3m", "property": "band gap under pressure", "method": {"name": "r²SCAN+rVV10, from cells of slightly less and more volume with the shape and atoms relaxed, at 0 K", "program": "dft", "known_error": "In our tests of r²SCAN on nine mostly stiff crystals without moments, the gap's dE/d ln V was on average 1.0 eV from the measured one and its dE/dP 7 meV per GPa, though a soft crystal's error per GPa can be many times that."}, "notes": ["The remaining notes are on the crystal's structure and ground state.", "r²SCAN+rVV10 puts Cu's and Ag's filled d levels too high, so such a compound's gap is typically 0.6 to 1.1 eV too narrow, and can close."], "values": {"gap_slope_with_pressure_meV_per_GPa": -33.6, "gap_slope_with_log_volume_eV": 1.94, "least_direct_gap_slope_with_log_volume_eV": 2.15, "hydrostatic_bulk_modulus_GPa": 57.8}, "structure": {"cell": {"a": 8.063, "c": 19.621}, "sites": [["Ag", "9d", 0.5, 0, 0.5], ["Y", "9e", 0.5, 0, 0], ["Ti", "3a", 0, 0, 0], ["Se", "6c", 0, 0, 0.2502], ["Se", "18h", 0.1537, 0.8463, 0.0767]], "relaxed_in": "r²SCAN+rVV10", "starting_structure": "a calculated one from the Alexandria database"}, "ground_state": {"method": "r²SCAN+rVV10", "program": "dft", "energy_above_hull_meV_per_atom": 77, "band_gap_eV": 0.71, "magnetic_order": "none"}, "notes_on_the_results": {"notes": ["With 2% less and more volume (steps of 0.02 in ln V), and the shape and atoms relaxed, the pressure changes by +1.22 and −1.09 GPa, which is a bulk modulus of 57.8 GPa. Each 1% of volume changes a by 0.24% and c by 0.52%.", "The r²SCAN+rVV10 gap changes by −38 meV when squeezed and by +39 meV when stretched, so dE/d ln V is 1.94 eV and dE/dP is −33.6 meV per GPa.", "The least direct gap changes by −42 meV when squeezed and by +44 meV when stretched, so its dE/d ln V is 2.15 eV and its dE/dP is −37.2 meV per GPa."]}, "run_times": {"this_property": ["r²SCAN+rVV10 relaxation in a fixed cell, 5 runs (15 atoms, 5×5×5 k-mesh): from 5 s (1 step) to 36 s (4 steps) on 16 vCPUs, summing to 84 s.", "r²SCAN+rVV10 single point with band energies, 3 runs (15 atoms, 4×4×4 k-mesh, bands at 15 k-points): 16 to 25 s each on 4 vCPUs, summing to 65 s.", "Together these used 27 vCPU-minutes."]}}